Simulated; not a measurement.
{"formula": "FePd5Pt2", "space_group": "Pbam", "property": "electric field gradients and quadrupole couplings", "method": {"name": "r²SCAN", "program": "our DFT code", "known_error": "These runs use our DFT code's usual PAW data, as the ground state did."}, "notes": ["The gradients are for atoms at rest. Vzz is the tensor's principal value of largest size. A coupling is the size of eQVzz/h, for the isotope's tabulated quadrupole moment Q (Stone, IAEA, INDC(NDS)-0833, 2021). A site's number counts its element's sites in the structure's order.", "Spin–orbit coupling is left out, which can move the gradients at and beside Pt. In our tests it moved some heavy elements' by next to nothing, and Bi's in Bi₂Se₃ by over half.", "We haven't compared a gradient at Pt with measurement, so the known error doesn't cover it.", "The gradients are those of the magnetic state, whose order, uneven filling of the orbitals or slight distortion can give a site a gradient or an asymmetry that the structure's symmetry forbids. Where it makes a site's atoms differ, the largest is given. An NQR line leaves out the hyperfine field of that order, which would split it.", "The remaining notes are on the crystal's structure and ground state.", "r²SCAN puts the magnetic metals Cr, Fe and Co too low in energy beside many of their compounds, so one that has been made can seem unstable, most of all where that element is among its competing phases.", "r²SCAN can give a metal moments that are too large, or that the real one lacks, and can choose the wrong order."], "caution": "Some of these results are doubtful; see the notes after them.", "values": {"sites": {"Fe": {"Vzz_1e21_V_per_m2": 1.82, "asymmetry": 0.67}, "Pd1": {"Vzz_1e21_V_per_m2": 2.08, "asymmetry": 0.06, "isotope": "105Pd", "quadrupole_coupling_size_MHz": 33.2, "highest_NQR_line_MHz": 9.96}, "Pd2": {"Vzz_1e21_V_per_m2": 0.34, "asymmetry": 0.73, "isotope": "105Pd", "quadrupole_coupling_size_MHz": 5.49, "highest_NQR_line_MHz": 1.52}, "Pd3": {"Vzz_1e21_V_per_m2": 0.85, "asymmetry": 0.27, "isotope": "105Pd", "quadrupole_coupling_size_MHz": 13.5, "highest_NQR_line_MHz": 4.01}, "Pt": {"Vzz_1e21_V_per_m2": 1.84, "asymmetry": 0.84, "Vzz_axis": "at 48° to its shortest bond (to Fe)"}}}, "structure": {"cell": {"a": 5.502, "b": 11.033, "c": 3.887}, "sites": [["Fe", "2a", 0, 0, 0], ["Pd", "2c", 0, 0.5, 0], ["Pd", "4g", -0.0045, 0.2449, 0], ["Pd", "4h", 0.2528, 0.8757, 0.5], ["Pt", "4h", 0.2406, 0.1205, 0.5]], "relaxed_in": "r²SCAN", "starting_structure": "a calculated one from the Alexandria database"}, "ground_state": {"method": "r²SCAN", "program": "our DFT code", "energy_above_hull_meV_per_atom": 8, "magnetic_order": "ferromagnetic"}, "notes_on_the_results": {"notes": ["By Löwdin's projections in our DFT code, Pt's d orbitals hold 9.04 electrons, and dxy + dx²−y² − (dxz + dyz)/2 − dz² is −0.01, with z along the axis of Vzz. These counts move charge from anions to cations, so they compare only between sites with like neighbours, and to about 0.03 electron. A positive imbalance makes Vzz more positive, but uneven p orbitals, which aren't counted, often outweigh it.", "The gradient at Pd1, Pd2, Pd3 and Pt is what is left of large parts that cancel. In our repeats of gradients over 0.3 × 10²¹ V/m² that passed our other checks, our DFT code's and VASP's sizes differed by over a quarter at 3 of 36 sites of Pd.", "At Fe, Pd1, Pd2 and Pd3, a coarser mesh of k-points may change the gradient by up to a quarter, or by 0.04 × 10²¹ V/m² where it is small.", "Where the asymmetry is near 1, Vzz's sign and axis say little."]}, "run_times": {"this_property": ["Our DFT code, r²SCAN single point with electric field gradients (16 atoms, 800 k-points, spin-polarised): 3.3 min on 16 vCPUs (Intel Xeon).", "Our DFT code, r²SCAN single point with electric field gradients on a coarser k-mesh as a check (16 atoms, 378 k-points, spin-polarised): 55 s on 16 vCPUs (Intel Xeon).", "Our DFT code, r²SCAN single point (16 atoms, 378 k-points, spin-polarised): 1.9 min on 16 vCPUs (Intel Xeon).", "Together these used 99 vCPU-minutes."]}}